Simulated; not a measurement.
{"formula": "SrNi(CO3)2", "space_group": "R-3", "property": "Bader charges", "method": {"name": "r²SCAN+U (U = 2.4 eV on Ni), with Bader's analysis of the density", "program": "our DFT code", "known_error": "In our tests on over 100 crystals, our DFT code's and VASP's mean charges of an element differed by 0.01 e in the median, and by about 0.3 e at most, in perchlorates, where our DFT code's match a calculation with all the electrons."}, "notes": ["A Bader charge is not an oxidation state: in a salt it's usually smaller, and in an alloy it also counts how the atoms share the space.", "Our own script averages the atoms' charges, and gives any maximum of the density on a bond between two like atoms of a non-metal or metalloid to those atoms.", "The remaining notes are on the crystal's structure and ground state.", "In our tests on oxides of divalent Mn or Ni, the gap in r²SCAN with a U was mostly too narrow, by up to 1.8 eV.", "r²SCAN+U can choose the wrong magnetic order, or give one to a crystal that really has none."], "caution": "The crystal's structure or ground state is in some doubt; see the notes after the results.", "values": {"mean_charges_e": {"Sr": 1.7, "Ni": 1.44, "C": 2.36, "O": -1.31}, "mean_basin_volumes_Å3": {"Sr": 16.8, "Ni": 8.9, "C": 3.2, "O": 13.6}}, "structure": {"cell": {"a": 4.88, "c": 16.553}, "sites": [["Sr", "3a", 0, 0, 0], ["Ni", "3b", 0, 0, 0.5], ["C", "6c", 0, 0, 0.2377], ["O", "18f", 0.0497, 0.2848, 0.2398]], "relaxed_in": "r²SCAN+U (U = 2.4 eV on Ni)", "starting_structure": "a calculated one from the Alexandria database"}, "ground_state": {"method": "r²SCAN+U", "program": "our DFT code", "energy_above_hull_meV_per_atom": 27, "magnetic_order": "antiferromagnetic", "kind_of_order_is_decided_in_this_method": false}, "notes_on_the_results": {"notes": ["The remaining notes are on the crystal's structure and ground state.", "The magnetic order is undecided, since the lowest states are too close to rank with confidence.", "The gap depends on the order: in r²SCAN+U and on the same k-points, another state, with a net moment of 2.0 μB per formula unit, has a gap that is 0.16 eV narrower."]}, "run_times": {"this_property": ["Our DFT code, r²SCAN+U single point with Bader charges (20 atoms, 256 k-points, spin-polarised): 54 s on 16 vCPUs (AMD EPYC)."]}}